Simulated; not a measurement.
{"formula": "GdYCu2O2Te2", "space_group": "P4mm", "property": "Mössbauer parameters", "of": {"nucleus": "155Gd"}, "method": {"name": "r²SCAN", "program": "dft", "known_error": "In our tests its isomer shifts missed 17 measured ones by 0.02 mm/s on average, of a range of 0.7."}, "notes": ["The parameters are for atoms at rest. Velocities are for the γ ray of 86.5 keV. The coupling is eQVzz, for the ground level's tabulated quadrupole moment Q of +1270 mb (Stone, IAEA, INDC(NDS)-0833, 2021).", "The isomer shift is against a source in SmPd₃, from the density at the nucleus by a straight line that is fitted to the measured shifts of 17 sites. Thirteen of those sites are in closely related silicides, and none is in an oxide. In our tests on three metals, Vzz was 0.4 to 1.6 times the measured one.", "Spin–orbit coupling is left out, which can move the gradients at and beside Gd and Te. In our tests it moved some heavy elements' by next to nothing, and Bi's in Bi₂Se₃ by over half.", "The gradients are those of the magnetic state, whose order, uneven filling of the orbitals or slight distortion can give a site a gradient or an asymmetry that the structure's symmetry forbids.", "The remaining notes are on the crystal's structure and ground state.", "The gap in r²SCAN is typically 20 to 30% too narrow, by our tests.", "With spin–orbit coupling a gap in r²SCAN is usually too narrow, so it needn't be nearer the real one than the gap without.", "r²SCAN can choose the wrong magnetic order, or give one to a crystal that really has none."], "values": {"sites": {"Gd": {"isomer_shift_mm_per_s": 0.54, "quadrupole_coupling_mm_per_s": 6.79, "Vzz_1e21_V_per_m2": 15.4, "asymmetry": 0, "Vzz_axis": "along c"}}}, "structure": {"cell": {"a": 4.002, "c": 9.385}, "sites": [["Gd", "1a", 0, 0, 0], ["Y", "1b", 0.5, 0.5, 0.2319], ["Cu", "2c", 0.5, 0, 0.6176], ["O", "2c", 0.5, 0, 0.1196], ["Te", "1a", 0, 0, 0.4328], ["Te", "1b", 0.5, 0.5, 0.802]], "relaxed_in": "r²SCAN", "starting_structure": "a calculated one from the Open Quantum Materials Database"}, "ground_state": {"method": "r²SCAN", "program": "dft", "energy_above_hull_meV_per_atom": 39, "magnetic_order": "antiferromagnetic"}, "notes_on_the_results": {"notes": ["No hyperfine field is given, since in our tests at Eu and Gd its contact part was 3 to 8 times the whole measured field."]}, "run_times": {"this_property": ["r²SCAN single point with electric field gradients (16 atoms, 128 k-points, spin-polarised): 3.7 min on 4 vCPUs (Intel Xeon)."]}}